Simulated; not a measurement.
{"formula": "WO2", "space_group": "Pnma", "property": "relaxed structure and formation energy", "method": {"name": "r²SCAN+U (U = 3 eV on W)", "program": "dft", "known_error": "On oxides and halides with a U in our tests, it missed measured formation enthalpies by 0.03 eV per atom and volumes by 1% on average. Its competing phases and elements may have used any of our builds. Put on one zero, their energies agreed within 0.13 meV per atom in nine of ten, but about one magnetic run in fifty ended in another state."}, "notes": ["A learned potential took the relaxation's first steps, and DFT finished it. No distortion of lower symmetry was looked for, except any that an order of spins or orbitals brings, so the crystal may be unstable against one.", "The values with spin–orbit coupling rest on a further run, with no atom moved. All the others leave it out.", "The hull is built from a list of measured and predicted phases of these elements, in the same method. Most of those were relaxed by a learned potential and then loosely by DFT, which in a few left the potential's cell as it was.", "The energies of the metals with a U, and of O₂, F₂ and Cl₂, each have a shift that is fitted to measured formation enthalpies.", "A label such as W1 counts that element's sites, in the structure's order.", "The formation energy is relative to W's fitted energy and O₂'s fitted energy.", "A real form can lie above another if it is made at high pressure or temperature. DFT can also misrank two forms, as r²SCAN puts rutile above anatase, and hcp Co above bcc.", "The formation energy isn't corrected for spin–orbit coupling.", "In our tests on oxides, the gap in r²SCAN with a U missed measured ones by 0.5 eV on average, and was about as often too wide as too narrow."], "caution": "Some of these results are doubtful; see the notes after them.", "structure": {"cell": {"a": 9.709, "b": 8.457, "c": 4.787}, "sites": [["W", "4c", 0.1349, 0.25, 0.0212], ["W", "8d", 0.134, 0.6012, 0.5069], ["O", "4c", 0.2943, 0.25, 0.3053], ["O", "4c", 0.4592, 0.25, 0.7458], ["O", "8d", 0.0441, 0.0865, 0.279], ["O", "8d", 0.1991, 0.0722, 0.777]], "relaxed_in": "r²SCAN+U (U = 3 eV on W)", "before_relaxation": {"source": "a calculated one from the Open Quantum Materials Database", "space_group": "Pnma", "cell": {"a": 9.737, "b": 8.474, "c": 4.767}, "sites": [["W", "4c", 0.1349, 0.25, 0.0192], ["W", "8d", 0.133, 0.5999, 0.5082], ["O", "4c", 0.294, 0.25, 0.3072], ["O", "4c", 0.4608, 0.25, 0.7447], ["O", "8d", 0.0444, 0.0859, 0.2733], ["O", "8d", 0.2002, 0.0731, 0.7722]]}}, "values": {"formation_energy_eV_per_atom": -1.919, "energy_above_hull_meV_per_atom": 70, "band_gap_eV": 1.48, "gap_is_direct": false, "least_direct_gap_eV": 1.5, "density_g_per_cm3": 10.94, "volume_Å3_per_atom": 10.92, "magnetic_order": "none", "band_gap_with_spin_orbit_eV": 1.44, "least_direct_gap_with_spin_orbit_eV": 1.46, "dimensions_of_bonding": 3, "is_polar": false, "nearest_neighbours_Å": {"W–O": 1.97}, "neighbours": {"W1": "6 O at 2.00 to 2.13 Å and 2 W at 2.57 Å [WO₆ octahedron, angles 84 to 99°]", "W2": "6 O at 1.97 to 2.12 Å and 2 W at 2.52 and 2.57 Å [WO₆ octahedron, angles 82 to 102°]", "O1": "3 W (2 at 2.03 and 1 at 2.06 Å)", "O2": "3 W (2 at 1.99 and 1 at 2.13 Å)", "O3": "3 W (1 at 2.01, 1 at 2.05 and 1 at 2.12 Å)", "O4": "3 W (1 at 1.97, 1 at 2.00 and 1 at 2.05 Å)"}, "lowest_mixture_of_other_formulas": [{"formula": "W17O47", "space_group": "P2/m", "share_of_atoms": 0.908, "formation_energy_eV_per_atom": -2.182, "structure_is_from": "the Materials Project"}, {"formula": "W", "share_of_atoms": 0.092}], "energy_above_that_mixture_meV_per_atom": 62}, "measured": ["Measured on WO2 (P21/c): density 11 g/cm³.", "Measured on WO2 (P21/c): density 10.8 g/cm³.", "Measured on WO2 (P21/c): formation enthalpy -560.3 kJ/mol, or -1.936 eV/atom (298 K).", "Measured on WO2 (P21/c): formation enthalpy -563 kJ/mol, or -1.95 eV/atom (298 K).", "Measured on WO2 (P21/c): formation enthalpy -589.5 kJ/mol (298.15 K).", "Measured on WO2 (P21/c): volume 11.09 Å³/atom (diffraction)."], "notes_on_the_results": {"notes": ["One compound that might be among its lowest competing phases, W₈O₂₁ (from the Materials Project, space group Pbam, with 116 atoms in its primitive cell), went uncalculated, so the energy above the hull may be too low.", "Through its 6 O, W1 shares edges with 2 W, and corners with 8 W (W–O–W 129 to 144°). Through its 6 O, W2 shares edges with 3 W, and corners with 6 W (W–O–W 129 to 144°).", "The crystal lies 70 meV per atom above another structure of this formula, one from the Materials Project in space group P4_2/mnm. That structure has a formation energy of −1.988 eV per atom and 11.7 Å³ per atom, and is listed with 6 atoms in its primitive cell. On its own mesh of k-points, that structure's gap is zero in r²SCAN+U (a full calculation may find another magnetic order, and a gap that differs by about 1 eV). The Materials Project or the COD lists a sample in that space group.", "The relaxed crystal is itself among the listed phases, one from the Materials Project, and the Materials Project or the COD lists a sample in its space group.", "The lowest calculated mixture of competing phases rests on the fitted energy of W, with which that metal's compounds are usually off by 0.1 eV for each of its atoms, and seldom by over 0.3. Alloys and other metal-rich compounds of W are left out in r²SCAN+U, and one of them might lower the mixture.", "No moments survive from a start with parallel spins.", "Occupations of the d shells' natural orbitals, out of 1 for each spin, with U = 3 eV on W: W1, 0.63, 0.54, 0.32, 0.30, 0.25 in both spins; W2, 0.60, 0.52, 0.33, 0.31, 0.27 in both spins.", "The band gap is indirect, from the zone-boundary point k = (0, 0.5, 0.5) to Γ. The least direct gap lies at Γ. Here k is in the reciprocal axes of the conventional cell.", "A U works against bonds between atoms of Mo or W, and favours moments in their place. In our tests on real crystals that kept such bonds, the U raised the energies above the hull of four oxides of the type A₂Mo₃O₈ by 90 to 125 meV per atom, but those of two other oxides by under 40. There are such bonds in this crystal, whose energy above the hull may therefore be much too high, unless the competing phases have them too."]}, "run_times": {"relaxation_and_ground_state": ["The learned potential PET-MAD, first guess at the structure, which DFT may not use (36 atoms): 11 s on 4 vCPUs (Intel Xeon).", "r²SCAN+U single point, 2 runs (36 atoms): 30 s (16 k-points) and 93 s (24 k-points, spin-polarised) on 4 vCPUs (Intel Xeon).", "r²SCAN+U single point (36 atoms, 108 k-points): 8 s on 16 vCPUs (AMD EPYC).", "r²SCAN+U relaxation (36 atoms, 24 k-points, 9 steps): 11 s on 16 vCPUs (AMD EPYC).", "r²SCAN+U single point with band energies, 2 runs (36 atoms, 108 k-points): 9 s (bands at 8 k-points) and 14 s (bands at 54 k-points) on 16 vCPUs (AMD EPYC).", "r²SCAN+U+SOC single point with band energies (36 atoms, 16 k-points, bands at 14 k-points): 38 s on 16 vCPUs (Intel Xeon).", "Together these used 30 vCPU-minutes."]}}